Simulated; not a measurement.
{"formula": "La2O2(SO4)", "space_group": "C2/c", "property": "surface energy and band edges", "of": {"face": "(2 0 -1)", "termination": "2 O, with O at 0.11 Å beneath it as cut"}, "method": {"name": "r²SCAN on a slab, with HSE06 for the band edges that are marked so", "program": "dft", "known_error": "In our tests on ten faces, ionisation energies were on average 0.4 eV off in HSE06 and 0.8 in r²SCAN, and up to 1.1 and 1.7 too low (MgO), and seven faces' affinities 0.3 and 0.4 eV off on average, and up to 0.9 and 1.2; the surface energy is untested."}, "notes": ["The band edges are the crystal's own, and leave out the face's states in the gap.", "The cut breaks 15.0 La–O (2.41 to 2.84 Å) bonds per nm², for the two new faces together.", "The slab is bare and stoichiometric. A learned potential (PET-OMat) chose its cut and starting positions, from which r²SCAN relaxed it, with its middle held. A reconstruction may have been missed.", "The remaining notes are on the crystal's structure and ground state.", "The gap in r²SCAN is typically 20 to 30% too narrow, by our tests."], "caution": "Some of these results are doubtful; see the notes after them.", "values": {"surface_energy_J_per_m2": 0.69, "ionisation_energy_eV": 6.56, "electron_affinity_eV": 1.27, "ionisation_energy_hse06_eV": 7.24, "electron_affinity_hse06_eV": 0.45, "gap_at_face_eV": 4.9, "filled_surface_states_above_valence_top_eV": 0.27, "empty_surface_states_below_conduction_bottom_eV": 0.12, "tensile_surface_stress_averaged_over_directions_N_per_m": 1.9, "outer_atoms_move_out_from_slab_middle_A": {"O": -0.01}}, "structure": {"cell": {"a": 14.409, "b": 4.288, "c": 8.389, "beta": 107.05}, "sites": [["La", "8f", 0.1673, 0.0057, 0.0836], ["S", "4e", 0, 0.442, 0.25], ["O", "8f", 0.001, 0.2387, 0.3941], ["O", "8f", 0.0888, 0.3657, 0.7931], ["O", "8f", 0.2473, 0.4869, 0.6236]], "relaxed_in": "r²SCAN", "starting_structure": "a calculated one from the Materials Project", "slab": {"atoms": 54, "thickness_A": 18.6, "surface_cell": {"a": 4.29, "b": 9.56, "gamma": 77.0}}}, "ground_state": {"method": "r²SCAN", "program": "dft", "energy_above_hull_meV_per_atom": 0, "magnetic_order": "none"}, "notes_on_the_results": {"notes": ["The lowest of the face's empty states lies only 1.38 eV under the vacuum level, and so may reach well outside the face."]}, "run_times": {"this_property": ["The learned potential PET-OMat, first guess at the structure, which DFT may not use (18 atoms): 9 s on 4 vCPUs (AMD EPYC).", "The learned potential PET-OMat, screening and relaxations of candidate slabs, 3 runs (at most 128 atoms): from 74 s (1 face) to 8.5 min (12 faces) on 16 vCPUs, summing to 11 min.", "r²SCAN relaxation in a fixed cell, 6 runs (cell with vacuum): from 25 s (54 atoms, 12 k-points, 5 steps) to 86 s (108 atoms, 4 k-points, 6 steps) on 16 vCPUs (AMD EPYC), summing to 4.5 min.", "r²SCAN single point, 7 runs (cell with vacuum): from 14 s (36 atoms, 15 k-points) to 53 s (108 atoms, 9 k-points) on 16 vCPUs (AMD EPYC), summing to 3.1 min.", "r²SCAN single point, 5 runs: from 12 s (18 atoms, 45 k-points) to 27 s (36 atoms, 6 k-points, cell with vacuum) on 4 vCPUs (AMD EPYC), summing to 99 s.", "r²SCAN single point with band energies, 3 runs (cell with vacuum): from 47 s (54 atoms, 15 k-points, bands at 26 k-points) to 2.6 min (108 atoms, 9 k-points, bands at 17 k-points) on 16 vCPUs (AMD EPYC), summing to 4.4 min.", "r²SCAN single point with band energies, 2 runs (18 atoms, bands at 1 k-point): 9 s (36 k-points) and 13 s (30 k-points) on 4 vCPUs (AMD EPYC).", "HSE06 single point with band energies (18 atoms, 30 k-points, bands at 3 k-points): 30 s on 16 vCPUs (AMD EPYC).", "HSE06 single point, unfinished (72 atoms, 4 k-points, cell with vacuum): 5.0 h on 16 vCPUs (AMD EPYC).", "HSE06 single point, 2 runs (36 atoms, 6 k-points, cell with vacuum): 6.0 to 7.4 min each on 16 vCPUs (AMD EPYC).", "Together these used 90 vCPU-hours.", "These runs were for 3 cuts of its faces together."]}}